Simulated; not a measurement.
{"film": "amorphous Al₃O₃N", "gas": "H₂", "bond": "Al–O", "reaction": "Al–O + H₂ → Al–H + H–O", "method": "Plane-wave PAW DFT in VASP 6.6.1, at Γ, in fixed periodic cells with one molecule and no spin. The learned potential PET-MAD, with D3(BJ), proposed paths from each bond's roomiest sides, chose the bonds that DFT repeats, and chose the optimiser's steps. r²SCAN+rVV10 converged every minimum and saddle on its own forces at 400 eV, and relaxed down both sides of each saddle. Vibrations, and the energies that an outcome or a doubt quotes, are also at those settings. The other energies are single points at those structures, at 600 eV and with harder PAW datasets for most non-metals, in r²SCAN+rVV10, r²SCAN, rev-vdW-DF2 and PBE0-D3(BJ), of which the last three may prefer other structures. The top and the products were also tried as a triplet and with opposed spins, in r²SCAN+rVV10.", "cells": "The film is modelled by 6 periodic cells, with no surface, which were chosen from 12 for a low energy and a wide gap. First the learned potential PET-MAD-S 1.6 quenched them from the melt at a median of about 60 K/ps, with springs to keep hot anions from pairing. r²SCAN, in an earlier build of our DFT code, then aged each by keeping whichever of over 100 local disturbances lowered it, and r²SCAN+rVV10 relaxed it to zero stress. This record uses 3 of them, with their atoms relaxed again in VASP.", "atoms_in_a_cell": {"Al": 48, "N": 16, "O": 48}, "check_against_measurements": "These reactions missed our check against the literature, which is thin, and covers only H₂O and H₂ at Si–O, Ge–O, Si–Si and Si–N. With zero-point energies, r²SCAN+rVV10's lowest energies of reaction were 0.5 to 1.6 eV under four measured enthalpies, in silica, a sodium silicate and amorphous silicon, with one sign right. That mean error of 1.1 eV, or 530% of their size, misses both our first mark of 35% and the looser 0.3 eV that replaced it. Looking afterwards, we found each measured value between our lowest and typical ones, so these quickly made cells' most strained bonds are probably weaker than those that such measurements see. Only two of three measured orders were right, as H₂ came out harder to free from silicon than from its nitride. Two barriers met their mark of 25% on average, which says little: H₂'s release from silicon was 36% too high, and SiO₂'s typical barrier for H₂O matched a value that a model only extrapolates from the growth of cracks.", "known_errors": "In 14 such reactions of small molecules, all four functionals put the top too low against CCSD(T), by 0.16 to 0.23 eV on average (12 to 18%). So their agreement doesn't bound the error, and a rate may be 10³ to 10⁴ times too high at 25 °C, though tunnelling would raise the true one. Their energies of reaction were 0.03 to 0.05 eV off (4 to 8%). At 26 bonds in films, none of them a sulphide or selenide, our second DFT code agreed in r²SCAN+rVV10 to about 0.01 eV (1 to 2%). So did a 2×2×2 mesh, but for In₂O₃ and silicon's Si–Si, where it was 0.05 to 0.08 eV higher (3 to 13%). The search can miss the molecule's lowest pose near a bond, which leaves a barrier too low. The rest is by the learned potential. In a cell twice as wide, tops moved by 0.05 eV on average (3%) and products by 0.08 eV (13%), mostly down. The choice of random bonds leaves a typical value unsure by about 0.2 eV (11% of a top, and 27% of an energy of reaction), and a lowest value depends on these cells' few most strained bonds. The search is less sure in a film with a metal. In three of six such cases, twice the effort found a top or products 0.3 to 0.4 eV lower (about half the lowest values' mean size). It moved medians by up to 0.4 eV (45% of their mean size) for H₂O, and by up to 1.9 eV (160%) for HBr in Al₂O₃, so a large molecule's typical values in a dense film mean little.", "definitions": "The molecule H–Y splits across one of the film's bonds M–X, to give M–Y and X–H. Here M is Al, X is O, and Y is the molecule's other H. At a metal, Y usually ends among several cations, of which M is only one and needn't be the nearest, so a film's different bonds can give much the same products. Energies over the free gas include the strain of making room in a cell of fixed volume, which a surface would spare, and which can outweigh the bonds' own energies in a dense film or for a large molecule. The molecule reacts alone, inside the film. A second molecule, a surface, a charge or a radical can lower the barrier greatly. Other reactions, as where H goes to an atom that isn't bonded to M, weren't searched, and may be easier or end lower. These products too may lie lower once they have moved further apart. The top is the path's highest saddle, and the barrier counts from the lowest minimum found before it, which is usually the intact molecule near the bond or bound to M. Its way through the film to that minimum isn't included, and may be the slower step. The potential also proposed other forms of the molecule and of the products near the path's two ends, and the ways between those and the path weren't followed. The energy of reaction is that of the products' lowest form found. Where the film relaxed lower once the gas was taken away, energies count from that. Rates are for one bond, by harmonic transition-state theory, with no tunnelling or back reaction. Only the molecule, M, X and X's own H vibrate, none more softly than 60 cm⁻¹. A prefactor goes with the barrier as given, and so holds the zero-point term. The rate at 1 bar is the rate once there times the chance that a molecule is there, in equilibrium with an ideal gas, and free energies have each gas at 1 bar. The film needn't last at these temperatures.", "search": "The cells have 436 such bonds. The potential searched 24 at random, and 24 more whose tops or products were their cell's lowest in a quicker look at the rest. At the random ones it found a saddle at 17, products that didn't last at 5, the molecule splitting at another bond first at 1 and the molecule falling apart once it was put there at 1. Those counts aren't DFT's.", "summary_eV": {"the lowest top over the free gas": {"note": "Of the 6 bonds studied, the molecule falls apart from a start with the bond already open at 2. The lowest start from which it falls apart lies about 1.3 eV over the free gas, in r²SCAN+rVV10."}, "the barrier at the bond with the lowest top": {"note": "Of the 6 bonds studied, the molecule falls apart from a start with the bond already open at 2."}, "the lowest energy of reaction": {"r²SCAN+rVV10": 0.27, "r²SCAN": 0.39, "rev-vdW-DF2": 0.43, "PBE0-D3(BJ)": 0.08, "note": "M and X stay bonded."}, "a typical top over the free gas": {"r²SCAN+rVV10": 2.51, "r²SCAN": 2.63, "rev-vdW-DF2": 2.52, "PBE0-D3(BJ)": 2.32, "note": "It's over 2 bonds. Of the 3 typical bonds studied, the molecule falls apart from a start with the bond already open at 1. M and X stay bonded at 2 of them."}, "a typical barrier": {"note": "None is given at a metal, where it would mostly measure dragging a bound molecule from another cation to a crowded bond."}, "a typical energy of reaction": {"r²SCAN+rVV10": 2.09, "r²SCAN": 2.21, "rev-vdW-DF2": 2.08, "PBE0-D3(BJ)": 1.9, "note": "It's over 3 bonds. M and X stay bonded at 2 of them."}}, "methods_agree_on": {"the sign of the lowest energy of reaction": true, "the sign of a typical energy of reaction": true, "the order of the bonds' tops": true, "the order of their energies of reaction": false}, "bonds": [{"cell": 1, "atoms_M_and_X": [29, 110], "chosen_for": "a low top", "outcome": "With the bond already open, the molecule falls apart. It was let go from a structure that the potential had relaxed with the molecule held together, which is no minimum, and which r²SCAN+rVV10 at 400 eV puts about 1.3 eV over the free gas. ", "over_the_free_gas_and_the_bare_film_eV": {"products": {"r²SCAN+rVV10": 1.0, "r²SCAN": 1.08, "rev-vdW-DF2": 1.32, "PBE0-D3(BJ)": 0.73}}, "r²SCAN+rVV10": {"zero-point_energies_to_add_eV": {"products": 0.27}, "bare_film": {"M's_neighbours_Å": "O 1.85, O 1.87, O 1.90, O 1.94, O 1.98", "X's_neighbours_Å": "Al 1.75, Al 1.90, Al 2.09", "angles_at_X_from_M_degrees": [122, 145], "distances_Å": {"M–X": 1.9}, "Bader_charges": {"M": 2.51, "X": -1.67}, "gap_at_Γ_eV": {"r²SCAN+rVV10": 3.63, "PBE0-D3(BJ)": 5.35}}, "products": {"distances_Å": {"M–X": 2.96, "M–Y": 1.61, "Y–H": 1.18, "X–H": 1.03}, "Bader_charges": {"M": 2.47, "X": -1.54, "Y": -0.68, "H": 0.58}, "Y's_neighbours_Å": "Al 1.61", "gap_at_Γ_eV": {"r²SCAN+rVV10": 3.83, "PBE0-D3(BJ)": 5.57}}, "atoms_about_M_in_the_products_Å": "Al(M) 0.00 0.00 0.00; H(Y) 0.33 -0.30 1.55; O 1.46 1.02 -0.22; O -1.43 -0.68 -0.92; O -1.12 1.36 0.74; O 0.89 -1.59 -0.75; H(H) 0.16 -1.46 1.63; Al -0.71 -2.25 -1.29; O(X) -0.45 -2.26 1.85; Al 1.14 2.66 -0.71; Al -1.61 2.44 -0.61; Al -0.82 1.56 2.51; O 2.61 -0.50 1.87; O 0.99 1.99 2.63; Al -1.55 -1.62 3.07; Al 2.55 1.10 2.64; N -1.49 0.17 3.56; O -1.47 -3.58 -0.44; Al -2.78 -3.30 0.87; O -3.04 -2.28 2.46; Al 0.13 -3.91 2.30; O 0.95 -4.47 0.86; O 1.83 -3.19 3.07; O -1.60 -4.50 1.79; N -0.60 -2.30 4.62", "rates": {"25 °C": {"free_energy_of_reaction_eV": 1.59}, "400 °C": {"free_energy_of_reaction_eV": 2.12}, "900 °C": {"free_energy_of_reaction_eV": 2.85}}}}, {"cell": 2, "atoms_M_and_X": [3, 84], "chosen_for": "low products", "outcome": "The path has one saddle. With the rest of the film held, the reacting atoms have no unstable vibration at the top, so their softest stands in for it, and any rate is rougher. M and X stay bonded in the products.", "over_the_free_gas_and_the_bare_film_eV": {"before the top": {"r²SCAN+rVV10": 0.71, "r²SCAN": 0.83, "rev-vdW-DF2": 0.78, "PBE0-D3(BJ)": 0.6}, "top": {"r²SCAN+rVV10": 1.66, "r²SCAN": 1.76, "rev-vdW-DF2": 1.89, "PBE0-D3(BJ)": 1.44}, "products": {"r²SCAN+rVV10": 0.27, "r²SCAN": 0.39, "rev-vdW-DF2": 0.43, "PBE0-D3(BJ)": 0.08}}, "barrier_eV": {"r²SCAN+rVV10": 0.95, "r²SCAN": 0.93, "rev-vdW-DF2": 1.1, "PBE0-D3(BJ)": 0.84}, "r²SCAN+rVV10": {"zero-point_energies_to_add_eV": {"before the top": 0.2, "top": 0.22, "products": 0.26}, "bare_film": {"M's_neighbours_Å": "O 1.78, O 1.83, N 1.88, O 1.93, O 1.98", "X's_neighbours_Å": "Al 1.77, Al 1.78, Al 2.05", "angles_at_X_from_M_degrees": [131, 134], "distances_Å": {"M–X": 1.78}, "Bader_charges": {"M": 2.49, "X": -1.66}, "gap_at_Γ_eV": {"r²SCAN+rVV10": 3.76, "PBE0-D3(BJ)": 5.47}}, "before the top": {"distances_Å": {"M–X": 1.78, "M–Y": 2.58, "Y–H": 0.75, "X–H": 2.29}, "Bader_charges": {"M": 2.49, "X": -1.65, "Y": -0.05, "H": -0.01}, "Y's_neighbours_Å": "H 0.75", "gap_at_Γ_eV": {"r²SCAN+rVV10": 3.93, "PBE0-D3(BJ)": 5.63}}, "top": {"distances_Å": {"M–X": 1.91, "M–Y": 2.07, "Y–H": 1.4, "X–H": 1.0}, "Bader_charges": {"M": 2.49, "X": -1.47, "Y": -0.74, "H": 0.54}, "other_bonds_changed": {"made": {"Al–H(Y)": 1, "Al–O": 1}, "parted": {"Al–O": 1, "Al–O(X)": 1}}, "gap_at_Γ_eV": {"r²SCAN+rVV10": 4.03, "PBE0-D3(BJ)": 5.73}}, "products": {"distances_Å": {"M–X": 1.96, "M–Y": 1.79, "Y–H": 3.37, "X–H": 0.99}, "Bader_charges": {"M": 2.49, "X": -1.54, "Y": -0.78, "H": 0.66}, "Y's_neighbours_Å": "Al 1.72, Al 1.79", "other_bonds_changed": {"made": {"Al–H(Y)": 1, "Al–O": 1}, "parted": {"Al–O(X)": 1}}, "gap_at_Γ_eV": {"r²SCAN+rVV10": 3.92, "PBE0-D3(BJ)": 5.64}}, "atoms_about_M_at_the_top_Å": "Al(M) 0.00 0.00 0.00; O 0.06 -1.44 1.16; N -0.90 -0.38 -1.59; O 1.62 -0.65 -0.75; O(X) 0.55 1.82 -0.15; O -1.61 0.79 0.71; H(H) 1.07 1.52 0.65; H(Y) 1.04 0.59 1.70; Al -2.36 0.56 -0.92; Al 1.35 -0.96 2.27; O -2.43 -1.62 0.21; Al 2.84 0.45 -1.40; Al 0.22 3.38 0.67; O 3.04 2.17 -0.71; O -1.25 3.44 1.59; O 1.69 3.15 1.77; N 0.54 -0.82 3.95; O 3.30 1.05 2.22; Al 3.19 2.40 1.09; Al -0.02 0.91 4.44", "rates": {"25 °C": {"log10_prefactor_per_s": 12.2, "log10_rate_once_there_per_s": -3.9, "log10_rate_at_1_bar_per_s": -24.4, "its_range_over_the_methods": [-28.1, -20.5], "free_energy_of_reaction_eV": 0.84}, "400 °C": {"log10_prefactor_per_s": 12.4, "log10_rate_once_there_per_s": 5.3, "log10_rate_at_1_bar_per_s": -7.4, "its_range_over_the_methods": [-9.0, -5.7], "free_energy_of_reaction_eV": 1.35}, "900 °C": {"log10_prefactor_per_s": 12.4, "log10_rate_once_there_per_s": 8.3, "log10_rate_at_1_bar_per_s": -1.6, "its_range_over_the_methods": [-2.6, -0.7], "free_energy_of_reaction_eV": 2.04}}}}, {"cell": 2, "atoms_M_and_X": [5, 102], "chosen_for": "being typical", "outcome": "The path has one saddle. M and X stay bonded in the products.", "over_the_free_gas_and_the_bare_film_eV": {"before the top": {"r²SCAN+rVV10": 0.59, "r²SCAN": 0.71, "rev-vdW-DF2": 0.65, "PBE0-D3(BJ)": 0.48}, "top": {"r²SCAN+rVV10": 2.31, "r²SCAN": 2.42, "rev-vdW-DF2": 2.37, "PBE0-D3(BJ)": 2.14}, "products": {"r²SCAN+rVV10": 2.12, "r²SCAN": 2.24, "rev-vdW-DF2": 2.14, "PBE0-D3(BJ)": 1.93}}, "barrier_eV": {"r²SCAN+rVV10": 1.72, "r²SCAN": 1.71, "rev-vdW-DF2": 1.72, "PBE0-D3(BJ)": 1.66}, "r²SCAN+rVV10": {"zero-point_energies_to_add_eV": {"before the top": 0.2, "top": 0.16, "products": 0.26}, "top's_imaginary_wavenumber_with_the_rest_of_the_film_held_per_cm": 206, "bare_film": {"M's_neighbours_Å": "O 1.76, N 1.78, O 1.83, N 1.83", "X's_neighbours_Å": "Al 1.76, Al 1.77, Al 1.87", "angles_at_X_from_M_degrees": [93, 137], "distances_Å": {"M–X": 1.76}, "Bader_charges": {"M": 2.43, "X": -1.68}, "gap_at_Γ_eV": {"r²SCAN+rVV10": 3.76, "PBE0-D3(BJ)": 5.47}}, "before the top": {"distances_Å": {"M–X": 1.77, "M–Y": 2.79, "Y–H": 0.75, "X–H": 3.29}, "Bader_charges": {"M": 2.43, "X": -1.68, "Y": 0.0, "H": -0.04}, "Y's_neighbours_Å": "H 0.75", "gap_at_Γ_eV": {"r²SCAN+rVV10": 3.86, "PBE0-D3(BJ)": 5.57}}, "top": {"distances_Å": {"M–X": 1.96, "M–Y": 1.76, "Y–H": 1.26, "X–H": 1.06}, "Bader_charges": {"M": 2.43, "X": -1.56, "Y": -0.7, "H": 0.56}, "other_bonds_changed": {"made": {"Al–H(Y)": 1}}, "gap_at_Γ_eV": {"r²SCAN+rVV10": 3.85, "PBE0-D3(BJ)": 5.56}}, "products": {"distances_Å": {"M–X": 1.94, "M–Y": 1.71, "Y–H": 2.3, "X–H": 0.98}, "Bader_charges": {"M": 2.43, "X": -1.54, "Y": -0.78, "H": 0.63}, "Y's_neighbours_Å": "Al 1.71, Al 1.79", "other_bonds_changed": {"made": {"Al–H(Y)": 1}}, "gap_at_Γ_eV": {"r²SCAN+rVV10": 3.67, "PBE0-D3(BJ)": 5.27}}, "atoms_about_M_at_the_top_Å": "Al(M) 0.00 0.00 0.00; H(Y) -1.49 -0.56 0.76; N -0.76 0.24 -1.60; N 0.70 -1.61 0.57; O 1.31 1.29 -0.14; H(H) -1.25 0.50 1.39; O(X) -0.71 1.38 1.20; Al 2.24 -0.88 1.13; Al -0.83 -2.11 1.55; Al 1.07 2.01 1.62; Al 0.44 1.55 -2.31; Al -2.48 0.88 -1.36; Al -0.69 -1.29 -2.59; O 1.97 0.55 2.17; Al -2.03 2.64 1.25; O -2.52 -1.73 2.17; O -3.77 -0.14 -0.68; N -3.06 2.31 -0.20; O 1.01 3.68 1.02; N 0.36 2.63 3.38; O -2.55 2.11 2.82; O -0.96 0.05 4.25; Al -1.18 1.82 3.99; O -1.43 4.26 1.59", "rates": {"25 °C": {"log10_prefactor_per_s": 13.4, "log10_rate_once_there_per_s": -15.7, "log10_rate_at_1_bar_per_s": -34.2, "its_range_over_the_methods": [-36.1, -31.3], "free_energy_of_reaction_eV": 2.69}, "400 °C": {"log10_prefactor_per_s": 13.1, "log10_rate_once_there_per_s": 0.2, "log10_rate_at_1_bar_per_s": -11.5, "its_range_over_the_methods": [-12.4, -10.3], "free_energy_of_reaction_eV": 3.19}, "900 °C": {"log10_prefactor_per_s": 12.9, "log10_rate_once_there_per_s": 5.6, "log10_rate_at_1_bar_per_s": -3.9, "its_range_over_the_methods": [-4.4, -3.2], "free_energy_of_reaction_eV": 3.86}}}}, {"cell": 2, "atoms_M_and_X": [19, 68], "chosen_for": "being typical", "outcome": "The path has one saddle. The molecule rests on another atom than M, and the barrier includes its move from there, where it may split more easily. With the rest of the film held, the reacting atoms have no unstable vibration at the top, so their softest stands in for it, and any rate is rougher. M and X stay bonded in the products.", "over_the_free_gas_and_the_bare_film_eV": {"before the top": {"r²SCAN+rVV10": 1.09, "r²SCAN": 1.19, "rev-vdW-DF2": 1.18, "PBE0-D3(BJ)": 0.95}, "top": {"r²SCAN+rVV10": 2.72, "r²SCAN": 2.84, "rev-vdW-DF2": 2.67, "PBE0-D3(BJ)": 2.51}, "products": {"r²SCAN+rVV10": 2.23, "r²SCAN": 2.35, "rev-vdW-DF2": 2.18, "PBE0-D3(BJ)": 2.01}}, "barrier_eV": {"r²SCAN+rVV10": 1.63, "r²SCAN": 1.65, "rev-vdW-DF2": 1.48, "PBE0-D3(BJ)": 1.56}, "r²SCAN+rVV10": {"zero-point_energies_to_add_eV": {"before the top": 0.24, "top": 0.21, "products": 0.28}, "bare_film": {"M's_neighbours_Å": "O 1.75, O 1.79, N 1.83, N 1.85", "X's_neighbours_Å": "Al 1.79, Al 1.79, Al 1.86", "angles_at_X_from_M_degrees": [119, 139], "distances_Å": {"M–X": 1.79}, "Bader_charges": {"M": 2.44, "X": -1.68}, "gap_at_Γ_eV": {"r²SCAN+rVV10": 3.76, "PBE0-D3(BJ)": 5.47}}, "before the top": {"distances_Å": {"M–X": 1.8, "M–Y": 3.34, "Y–H": 0.75, "X–H": 1.77}, "Bader_charges": {"M": 2.44, "X": -1.67, "Y": -0.09, "H": 0.03}, "Y's_neighbours_Å": "H 0.75, Al 1.89", "gap_at_Γ_eV": {"r²SCAN+rVV10": 3.84, "PBE0-D3(BJ)": 5.55}}, "top": {"distances_Å": {"M–X": 2.04, "M–Y": 2.01, "Y–H": 1.61, "X–H": 0.99}, "Bader_charges": {"M": 2.43, "X": -1.57, "Y": -0.76, "H": 0.64}, "other_bonds_changed": {"made": {"Al–O": 1, "Al–H(Y)": 1}}, "gap_at_Γ_eV": {"r²SCAN+rVV10": 3.54, "PBE0-D3(BJ)": 5.16}}, "products": {"distances_Å": {"M–X": 2.22, "M–Y": 1.64, "Y–H": 2.5, "X–H": 0.99}, "Bader_charges": {"M": 2.43, "X": -1.55, "Y": -0.8, "H": 0.64}, "Y's_neighbours_Å": "Al 1.64, Al 1.73", "other_bonds_changed": {"made": {"Al–O": 1, "Al–H(Y)": 1}}, "gap_at_Γ_eV": {"r²SCAN+rVV10": 3.73, "PBE0-D3(BJ)": 5.41}}, "atoms_about_M_at_the_top_Å": "Al(M) 0.00 0.00 0.00; O -1.35 -0.56 1.01; N 0.17 1.58 0.91; N -0.36 -0.15 -1.80; H(Y) 1.77 -0.54 -0.79; O(X) 0.95 -1.65 0.74; H(H) 1.25 -1.93 -0.16; Al -1.01 -1.89 -1.81; Al 1.43 -0.79 -2.45; Al 2.53 -0.94 1.56; O 0.57 -2.64 -1.94; O 3.07 1.68 0.11; O 2.57 0.67 -2.38; Al 1.02 -3.28 1.81; O 3.80 -0.78 0.39; O -0.28 -2.72 2.87; Al 3.82 0.44 -1.01; O 2.47 -2.44 2.46; O 2.91 -1.96 -3.00; N 1.42 -4.54 0.44", "rates": {"25 °C": {"log10_prefactor_per_s": 13.2, "log10_rate_once_there_per_s": -14.4, "log10_rate_at_1_bar_per_s": -42.0, "its_range_over_the_methods": [-44.1, -38.5], "free_energy_of_reaction_eV": 2.82}, "400 °C": {"log10_prefactor_per_s": 13.1, "log10_rate_once_there_per_s": 0.9, "log10_rate_at_1_bar_per_s": -15.0, "its_range_over_the_methods": [-16.0, -13.5], "free_energy_of_reaction_eV": 3.32}, "900 °C": {"log10_prefactor_per_s": 13.0, "log10_rate_once_there_per_s": 6.0, "log10_rate_at_1_bar_per_s": -5.9, "its_range_over_the_methods": [-6.4, -5.0], "free_energy_of_reaction_eV": 4.01}}}}, {"cell": 3, "atoms_M_and_X": [2, 112], "chosen_for": "a low top", "outcome": "The path has one saddle. M and X stay bonded in the products.", "over_the_free_gas_and_the_bare_film_eV": {"before the top": {"r²SCAN+rVV10": 0.58, "r²SCAN": 0.7, "rev-vdW-DF2": 0.67, "PBE0-D3(BJ)": 0.47}, "top": {"r²SCAN+rVV10": 1.3, "r²SCAN": 1.42, "rev-vdW-DF2": 1.36, "PBE0-D3(BJ)": 1.18}, "products": {"r²SCAN+rVV10": 1.04, "r²SCAN": 1.15, "rev-vdW-DF2": 1.14, "PBE0-D3(BJ)": 0.85}}, "barrier_eV": {"r²SCAN+rVV10": 0.71, "r²SCAN": 0.72, "rev-vdW-DF2": 0.7, "PBE0-D3(BJ)": 0.7}, "r²SCAN+rVV10": {"zero-point_energies_to_add_eV": {"before the top": 0.17, "top": 0.13, "products": 0.28}, "top's_imaginary_wavenumber_with_the_rest_of_the_film_held_per_cm": 595, "bare_film": {"M's_neighbours_Å": "O 1.72, O 1.72, O 1.74, N 1.92", "X's_neighbours_Å": "Al 1.74, Al 1.77, Al 2.14", "angles_at_X_from_M_degrees": [117, 126], "distances_Å": {"M–X": 1.74}, "Bader_charges": {"M": 2.47, "X": -1.66}, "gap_at_Γ_eV": {"r²SCAN+rVV10": 3.9, "PBE0-D3(BJ)": 5.61}}, "before the top": {"distances_Å": {"M–X": 1.76, "M–Y": 2.41, "Y–H": 0.75, "X–H": 2.08}, "Bader_charges": {"M": 2.47, "X": -1.66, "Y": 0.03, "H": -0.06}, "Y's_neighbours_Å": "H 0.75", "gap_at_Γ_eV": {"r²SCAN+rVV10": 3.99, "PBE0-D3(BJ)": 5.7}}, "top": {"distances_Å": {"M–X": 1.81, "M–Y": 2.09, "Y–H": 1.08, "X–H": 1.15}, "Bader_charges": {"M": 2.47, "X": -1.53, "Y": -0.6, "H": 0.46}, "gap_at_Γ_eV": {"r²SCAN+rVV10": 4.05, "PBE0-D3(BJ)": 5.66}}, "products": {"distances_Å": {"M–X": 1.86, "M–Y": 1.78, "Y–H": 1.87, "X–H": 0.98}, "Bader_charges": {"M": 2.47, "X": -1.55, "Y": -0.78, "H": 0.65}, "Y's_neighbours_Å": "Al 1.72, Al 1.78", "other_bonds_changed": {"made": {"Al–H(Y)": 1}}, "gap_at_Γ_eV": {"r²SCAN+rVV10": 3.84, "PBE0-D3(BJ)": 5.44}}, "atoms_about_M_at_the_top_Å": "Al(M) 0.00 0.00 0.00; O 0.28 -1.30 1.08; O -1.51 0.76 0.31; O(X) 1.08 1.45 -0.16; N -0.29 -0.90 -1.62; H(H) 1.82 0.57 -0.29; H(Y) 1.99 -0.48 -0.43; Al 1.42 -1.56 -1.87; Al -1.14 0.46 -2.61; Al 0.91 2.53 -1.60; N -0.80 2.24 -2.19; O -0.80 2.87 1.28; Al 0.95 3.41 1.23; N 2.01 -3.11 -0.72; O 2.11 1.69 -2.73; O 3.09 -0.98 -2.35; O 3.98 1.36 -0.77; O 2.77 3.07 1.12; N 0.94 4.19 -0.53; Al 3.65 0.70 -2.40; O 4.15 -1.33 1.06; Al 3.75 -2.62 -0.13", "rates": {"25 °C": {"log10_prefactor_per_s": 13.3, "log10_rate_once_there_per_s": 1.2, "log10_rate_at_1_bar_per_s": -16.6, "its_range_over_the_methods": [-18.6, -14.5], "free_energy_of_reaction_eV": 1.63}, "400 °C": {"log10_prefactor_per_s": 12.8, "log10_rate_once_there_per_s": 7.4, "log10_rate_at_1_bar_per_s": -3.8, "its_range_over_the_methods": [-4.7, -2.9], "free_energy_of_reaction_eV": 2.14}, "900 °C": {"log10_prefactor_per_s": 12.5, "log10_rate_once_there_per_s": 9.5, "log10_rate_at_1_bar_per_s": 0.5, "its_range_over_the_methods": [0.0, 1.0], "free_energy_of_reaction_eV": 2.84}}}}, {"cell": 3, "atoms_M_and_X": [28, 83], "chosen_for": "being typical", "outcome": "With the bond already open, the molecule falls apart. It was let go from a structure that the potential had relaxed with the molecule held together, which is no minimum, and which r²SCAN+rVV10 at 400 eV puts about 2.3 eV over the free gas. ", "over_the_free_gas_and_the_bare_film_eV": {"products": {"r²SCAN+rVV10": 1.92, "r²SCAN": 2.03, "rev-vdW-DF2": 1.93, "PBE0-D3(BJ)": 1.76}}, "r²SCAN+rVV10": {"zero-point_energies_to_add_eV": {"products": 0.28}, "bare_film": {"M's_neighbours_Å": "O 1.73, O 1.75, N 1.83, O 1.84", "X's_neighbours_Å": "Al 1.84, Al 1.84, Al 1.90", "angles_at_X_from_M_degrees": [112, 141], "distances_Å": {"M–X": 1.84}, "Bader_charges": {"M": 2.46, "X": -1.68}, "gap_at_Γ_eV": {"r²SCAN+rVV10": 3.9, "PBE0-D3(BJ)": 5.61}}, "products": {"distances_Å": {"M–X": 2.88, "M–Y": 1.75, "Y–H": 1.17, "X–H": 1.02}, "Bader_charges": {"M": 2.45, "X": -1.54, "Y": -0.74, "H": 0.57}, "Y's_neighbours_Å": "Al 1.69, Al 1.75", "other_bonds_changed": {"made": {"Al–O(X)": 1, "Al(M)–O": 1, "Al–H(Y)": 1}}, "gap_at_Γ_eV": {"r²SCAN+rVV10": 3.86, "PBE0-D3(BJ)": 5.53}}, "atoms_about_M_in_the_products_Å": "Al(M) 0.00 0.00 0.00; H(Y) -1.07 1.38 0.15; O -1.26 -1.08 -0.60; N 1.23 1.33 0.22; O -0.08 -0.75 1.68; O 0.33 0.17 -1.94; H(H) -1.74 0.96 1.01; Al -1.46 -0.31 -2.34; Al 1.70 1.68 -1.53; Al -0.24 2.80 0.53; O(X) -2.54 0.39 1.30; Al -1.67 -1.42 2.19; O -2.50 1.15 -1.67; Al -3.57 0.77 -0.31; O -0.81 3.06 2.25; N -3.06 -2.36 1.37; N -1.57 3.76 -0.50; O -3.98 -1.00 -0.51; Al -2.30 2.92 -1.99; O -2.27 -0.46 3.63; Al -3.27 0.86 2.90; O -3.83 2.50 0.75; Al -4.71 -1.46 1.38; N -4.96 0.38 2.19", "rates": {"25 °C": {"free_energy_of_reaction_eV": 2.5}, "400 °C": {"free_energy_of_reaction_eV": 3.02}, "900 °C": {"free_energy_of_reaction_eV": 3.73}}}}], "run_times": ["r²SCAN+rVV10 relaxation of the film alone, in VASP, 3 runs (112 atoms): 139 to 190 s each on 16 vCPUs (AMD EPYC).", "a search for the reaction's paths with the learned potential PET-MAD and D3(BJ), 3 runs (114 atoms): 5,762 to 8,191 s each on 8 vCPUs (AMD EPYC, Intel Xeon).", "r²SCAN+rVV10 search for the saddle and its two sides, in VASP, with the learned potential PET-MAD choosing the steps, 6 runs (114 atoms): 347 to 1,985 s each on 16 vCPUs (AMD EPYC, Intel Xeon).", "r²SCAN+rVV10 relaxation of the products, in VASP, with the learned potential PET-MAD choosing the steps, 6 runs (114 atoms): 127 to 239 s each on 16 vCPUs (AMD EPYC, Intel Xeon).", "single points in r²SCAN+rVV10, then rev-vdW-DF2, then r²SCAN, then PBE0-D3(BJ), in VASP, 18 runs (2 to 114 atoms): 162 to 1,673 s each on 16 vCPUs (AMD EPYC, Intel Xeon).", "r²SCAN+rVV10 vibrations of the reacting atoms, by finite differences, in VASP, 20 runs (112 to 114 atoms): 509 to 1,115 s each on 16 vCPUs (AMD EPYC, Intel Xeon).", "r²SCAN+rVV10 single points with no spin, opposed spins and as a triplet, in VASP, 10 runs (114 atoms): 345 to 1,385 s each on 16 vCPUs (AMD EPYC, Intel Xeon).", "r²SCAN+rVV10 relaxation of the film once the gas is taken out, in VASP, with the learned potential PET-MAD choosing the steps, 6 runs (112 atoms): 182 to 552 s each on 16 vCPUs (AMD EPYC, Intel Xeon).", "r²SCAN+rVV10 relaxation and vibrations of the free gas, in VASP (2 atoms): 198 s on 16 vCPUs (AMD EPYC)."]}